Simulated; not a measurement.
{"formula": "U2H2Br3Cl", "space_group": "P3m1", "property": "orbital make-up of the electronic states", "method": {"name": "r²SCAN+rVV10, with Löwdin's projections of the states", "program": "our DFT code", "known_error": "In our tests on 61 crystals, our DFT code and VASP agreed within 0.05 eV on a centre and 1 point on a share nine times in ten, but another choice of orbitals often changes a share by 10 to 60% of itself, and typically moves a centre by 0.1 eV, or by 0.3 for an early metal's d and 0.7 for a metal's p."}, "notes": ["Our DFT code projects the states on free atoms' orbitals, made orthogonal by Löwdin's method, and our own script averages over energy, so counts and shares are approximate.", "A shell's centre is the mean energy of the middle 80% of its filled states, over all its element's atoms, and its marks are the means around their 10% and 90% points. Its count includes its share of the bonds, so a formally empty shell has one too.", "Energies are from the valence-band top, and states are counted down to −12 eV, or −17 for U 6d, Br 4p and Cl 3p. A shell may have gaps between its marks, so its centre is a mean and needn't be a level. Weight in a distant band can pull a mark far out, and the centre too.", "In reality the 5f states of U are much changed by spin–orbit coupling and by correlation, which are left out, so their figures are only a rough guide.", "The shares of the highest filled and the lowest empty state are means over any states that are degenerate with them. Those within 0.3 eV can differ, since a flatter band nearby can outweigh that state.", "The rest of the states lies in shells that aren't named, such as most elements' outer s, or in no orbital, as between the atoms. Most metals' empty p shells aren't projected on, so their neighbours' counts and shares take in part of that weight.", "The d shell of U is wide enough to take in part of the neighbours' states, so its weight in the filled states can be too high.", "These states are calculated without spin–orbit coupling, which would split Br 4p.", "The remaining notes are on the crystal's structure and ground state.", "A partly filled 5f shell has several states in r²SCAN, and a calculation can end in one that is up to 0.1 eV per atom above the lowest, with another gap and another ranking of the magnetic orders.", "The ground state's moments on uranium are the spins alone, without the orbital moments that spin–orbit coupling brings. The real moments on uranium, and their order, may be quite different, or they may vanish.", "r²SCAN puts the filled 5f levels of uranium too high and the empty ones too low, so the real gap may be much wider than r²SCAN's, as it was by 1.5 to 2 eV in our tests of three dioxides.", "With spin–orbit coupling a gap in r²SCAN+rVV10 is usually too narrow, so it needn't be nearer the real one than the gap without.", "r²SCAN+rVV10 can choose the wrong magnetic order, or give one to a crystal that really has none."], "caution": "The crystal's structure or ground state is in some doubt; see the notes after the results.", "structure": {"cell": {"a": 3.958, "c": 13.748}, "sites": [["U", "1a", 0, 0, 0], ["U", "1a", 0, 0, 0.4882], ["H", "1b", "1/3", "2/3", 0.4897], ["H", "1c", "2/3", "1/3", 1.0001], ["Br", "1b", "1/3", "2/3", 0.1432], ["Br", "1b", "1/3", "2/3", 0.8569], ["Br", "1c", "2/3", "1/3", 0.6317], ["Cl", "1c", "2/3", "1/3", 0.3599]], "relaxed_in": "r²SCAN+rVV10", "starting_structure": "a calculated one from the Open Quantum Materials Database"}, "values": {"filled_shells": {"U 6d": {"electrons_per_atom": 1.9, "centre_eV": null, "lower_mark_eV": null, "upper_mark_eV": -3.1}, "U 5f": {"electrons_per_atom": 3.2, "centre_eV": -0.32, "lower_mark_eV": -2.6, "upper_mark_eV": -0.1}, "H 1s": {"electrons_per_atom": 1.1, "centre_eV": -4.46, "lower_mark_eV": -6.5, "upper_mark_eV": -3.5}, "Br 4p": {"electrons_per_atom": 5.2, "centre_eV": -4.54, "lower_mark_eV": -5.8, "upper_mark_eV": -3.8}, "Cl 3p": {"electrons_per_atom": 5.3, "centre_eV": -5.38, "lower_mark_eV": -6.4, "upper_mark_eV": -4.3}}, "shares_within_0.3_eV_of_the_valence_band_top_percent": {"U 5f": 93, "U 6d": 3, "Br 4p": 2, "Cl 3p": 1}, "shares_within_0.3_eV_of_the_conduction_band_bottom_percent": {"U 5f": 78, "U 6d": 15, "Br 4p": 3, "Cl 3p": 1, "the rest": 3}, "shares_of_the_highest_filled_state_percent": {"U 5f": 90, "U 6d": 5, "Br 4p": 3, "H 1s": 1, "Cl 3p": 1, "the rest": 1}, "shares_of_the_lowest_empty_state_percent": {"U 6d": 45, "U 5f": 36, "Br 4p": 8, "H 1s": 1, "the rest": 10}}, "ground_state": {"method": "r²SCAN+rVV10", "program": "our DFT code", "energy_above_hull_meV_per_atom": 4, "magnetic_order": "ferrimagnetic", "kind_of_order_is_decided_in_this_method": false}, "notes_on_the_results": {"notes": ["Part of U 6d lies far down, among the s bands, which pull its lower mark down to −10.7 eV, and can pull its centre too, which comes out at −5.00 eV, so neither is given as a value.", "The remaining notes are on the crystal's structure and ground state.", "The magnetic order is undecided, since the order that was lowest in rougher runs has no final run on this structure. Its opposed U moments are equal, as in an antiferromagnet, and it counts as ferrimagnetic only because the cell that was calculated lacks the symmetry that relates their sites in the structure that is given.", "The pattern of the opposed spins is in doubt, since the order that was lowest in rougher runs seems to lack a change of structure by which the ground state gained. In rougher runs, whose k-points may differ, another magnetic order lies only 0.7 meV per U below the one that is given, and has a gap in r²SCAN+rVV10 that is about 0.4 eV narrower.", "In its magnetic order, a distortion shifts atoms by up to 0.03 Å, which is averaged out in the structure that is given."]}, "run_times": {"this_property": ["Our DFT code, r²SCAN+rVV10 single point with density of states, with its SCF unconverged (32 atoms, 4×4×4 k-mesh, 8×8×8 k-mesh for the density of states, spin-polarised): 22 min on 16 vCPUs (Intel Xeon).", "Our DFT code, r²SCAN+rVV10 single point with density of states (32 atoms, 4×4×4 k-mesh, 8×8×8 k-mesh for the density of states, spin-polarised): 55 min on 32 vCPUs (Intel Xeon).", "Together these used 35 vCPU-hours."]}}